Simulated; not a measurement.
{"title": "The residual resistivity of W (bcc) with Ar on sites of W, 6.0 for each 100 of all its sites", "composition, at.%": {"W": 94.0, "Ar": 6.0}, "the perfect crystal": "W (bcc), Im-3m (229)", "series": ["The residual resistivity of W (bcc) with Ar on sites of W", "The residual resistivity of W (bcc) with defects, about 6 for each 100 of all the crystal's sites", "The residual resistivity of metals with Ar on sites of the host, about 6 for each 100 of all the crystal's sites"], "method": "The Kubo–Greenwood formula, summed by our own script on the levels and velocities of plane-wave PAW DFT in VASP 6.6.1, in r²SCAN, PBEsol and LDA, all on structures that PBEsol relaxed at 400 eV on 2×2×2 k-points. Each method has one self-consistent run on each cell, on 8 other inequivalent k-points, at 400 eV, with a Gaussian smearing of 0.1 eV and the PBE PAW datasets Ar and W. The runs have no spin, and no moments were tried. A periodic cell conducts perfectly by itself, so each one's conductivity, as a mean over directions, was summed with an added scattering rate η of 0.1 to 0.5 eV (a Lorentzian's half width), and fitted to 1/(ρ + aη) + cη. The result is the cells' mean ρ, and the extrapolation is our own. The atoms are at rest, so it leaves out phonons, as well as grain boundaries, surfaces, spin–orbit coupling and localisation beyond the cell.", "structures found by": "Three supercells of different shapes each had 200 W sites. In each, 12 random W atoms were replaced by Ar. Each cell was shaken and relaxed on the learned potential PET-MAD, and PBEsol then relaxed its atoms and its cell. The disorder is frozen in, and wasn't annealed. We didn't calculate whether the crystal would hold so much, or would hold it in this form, so a real film may instead have other defects, clusters or a second phase.", "our tests": "We compared about 680 of our results with about 3 defects for each 100 sites, in PBEsol, with the dilute limit by another method and program, which they needn't match exactly. In hosts with ample carriers, about 530 defects with no spin gave a median of 0.99 times that limit, with four fifths between 0.78 and 1.22 times, and all between 0.3 and 2.5. Another 70 weak scatterers, whose limit is under 5 µΩ·cm, gave 0.8 to 2.3 times, and 34 that were run with spin 0.2 to 1.9. In semimetals and other hosts with few carriers, 46 gave 0.1 to 3.3 times. That leaves out the cases that we call unresolved and ten whose guests lay in another place, and no larger amount was compared. The functionals share these errors, so their spread is no bound on them.", "lab check": "This method narrowly passed its lab check on crystals. r²SCAN (or PBEsol, for three with moments) was off by a factor of 1.32 on average, where our limit for passing is 1.35, against the measured residual resistivities of 21 crystals with 2 to 26% of vacancies or solutes. It gave 0.6 to 1.3 times the measured value, but 3.5 times for one nitride whose perfect crystal is unstable. It put in the right order all ten pairs that differ only in amount, and whose measured values differ by over 20%. None had interstitials or exchanged atoms, and none was of NiAl, TiN, Ru, Mo, Rh or Ir.", "doubts": ["Spin–orbit coupling, which these values lack, raised the resistivity of a lone defect of their sort by 55% in our other runs."], "results": {"r²SCAN": {"the residual resistivity, in µΩ·cm": 78.4, "the same from each cell alone, µΩ·cm": [70.4, 76.1, 88.7], "the same from η of 0.2 to 0.6 eV, µΩ·cm": 79.5, "the same for the perfect crystal, which should give zero, µΩ·cm": 0.1, "states at the Fermi level, per eV and atom": 0.46, "the perfect crystal's states there": 0.4}, "PBEsol": {"the residual resistivity, in µΩ·cm": 71.1, "the same from each cell alone, µΩ·cm": [62.9, 68.5, 81.7], "the same from η of 0.2 to 0.6 eV, µΩ·cm": 72.3, "the same for the perfect crystal, which should give zero, µΩ·cm": 0.1, "states at the Fermi level, per eV and atom": 0.49, "the perfect crystal's states there": 0.44}, "LDA": {"the residual resistivity, in µΩ·cm": 67.4, "the same from each cell alone, µΩ·cm": [59.6, 65.4, 77.3], "the same from η of 0.2 to 0.6 eV, µΩ·cm": 68.8, "the same for the perfect crystal, which should give zero, µΩ·cm": 0.1, "states at the Fermi level, per eV and atom": 0.5, "the perfect crystal's states there": 0.45}}, "the methods' range, as % of their mean": 15, "the resistivity over the number of defects for each 100 of all the sites, µΩ·cm": {"r²SCAN": 13, "PBEsol": 12, "LDA": 11}, "each element's rough share of the states at the Fermi level within the atoms' spheres, in r²SCAN, %": {"W": 97, "Ar": 3}, "the relaxed cells, in PBEsol": {"density, g/cm³": 18.5, "the perfect crystal's density, g/cm³": 19.7, "swelling over the perfect crystal with as many sites, % by volume (unsure by 0.5 points or more)": 1.2, "the largest principal strain of any cell against the perfect crystal, at equal volumes, % (unsure by up to 2 points)": 0.4, "rms move of the atoms from their sites, Å": 0.11, "shortest and typical distance from an atom of the first element to the nearest of the second, Å": {"Ar–Ar": [2.51, 2.95], "Ar–W": [2.42, 2.58], "W–W": [2.48, 2.68]}}, "the first cell": {"vectors, Å": [[-3.158, -6.311, -12.612], [3.158, -12.619, 6.304], [-14.192, -1.575, 4.724]], "atoms, Å": [["Ar", -4.55, -17.22, -4.61], ["Ar", -7.88, -17.33, 1.67], ["Ar", -1.33, -13.93, -1.28], ["Ar", 0.18, -12.5, 0.12], ["Ar", -9.51, -9.46, 0.0], ["Ar", -9.46, -6.78, 0.0], ["Ar", -9.67, -12.66, 6.26], ["Ar", -1.52, -4.68, -1.62], ["Ar", -0.1, -9.4, 3.27], ["Ar", -4.52, -7.82, 4.63], ["Ar", -1.52, -4.73, 1.06], ["Ar", -11.19, -4.81, 4.69], ["W", -9.47, -18.92, -3.17], ["W", -7.89, -17.36, -4.74], ["W", -6.33, -15.75, -6.33], ["W", -6.33, -18.95, -3.15], ["W", -3.13, -15.78, -6.22], ["W", -1.57, -14.17, -7.87], ["W", -1.49, -17.36, -4.72], ["W", -14.18, -14.19, -4.72], ["W", -12.61, -12.65, -6.27], ["W", -14.18, -17.32, -1.59], ["W", -12.6, -15.76, -3.16], ["W", -11.04, -14.17, -4.72], ["W", -9.46, -12.6, -6.3], ["W", -7.9, -10.98, -7.88], ["W", -6.31, -9.47, -9.47], ["W", -4.77, -7.83, -11.01], ["W", -12.63, -18.9, 0.0], ["W", -11.03, -17.34, -1.57], ["W", -9.47, -15.78, -3.17], ["W", -7.91, -14.2, -4.72], ["W", -6.3, -12.59, -6.31], ["W", -4.73, -11.02, -7.91], ["W", -3.14, -9.45, -9.45], ["W", -7.88, -17.36, -1.62], ["W", -6.32, -15.76, -3.16], ["W", -4.76, -14.12, -4.73], ["W", -3.14, -12.6, -6.32], ["W", -1.57, -11.03, -7.88], ["W", -4.76, -17.37, -1.52], ["W", -3.18, -15.79, -3.18], ["W", -1.58, -14.19, -4.72], ["W", 0.02, -15.78, -3.16], ["W", -15.79, -9.41, -6.29], ["W", -14.17, -7.84, -7.87], ["W", -14.16, -11.03, -4.69], ["W", -12.61, -9.47, -6.31], ["W", -11.04, -7.87, -7.91], ["W", -14.19, -14.19, -1.6], ["W", -12.6, -12.61, -3.14], ["W", -11.03, -11.05, -4.75], ["W", -9.45, -9.46, -6.32], ["W", -7.89, -7.89, -7.9], ["W", -6.31, -6.31, -9.43], ["W", -12.62, -15.77, -0.02], ["W", -11.03, -14.22, -1.58], ["W", -9.46, -12.62, -3.15], ["W", -7.88, -11.04, -4.75], ["W", -6.31, -9.46, -6.32], ["W", -4.74, -7.88, -7.9], ["W", -3.14, -6.31, -9.46], ["W", -11.07, -17.34, 1.56], ["W", -9.47, -15.76, -0.03], ["W", -7.87, -14.22, -1.6], ["W", -6.34, -12.6, -3.15], ["W", -4.73, -11.05, -4.75], ["W", -3.16, -9.47, -6.3], ["W", -1.6, -7.9, -7.89], ["W", -6.31, -15.77, 0.0], ["W", -4.76, -14.23, -1.59], ["W", -3.18, -12.61, -3.18], ["W", -1.59, -11.04, -4.75], ["W", -3.16, -15.79, 0.01], ["W", 0.02, -12.59, -3.23], ["W", -0.01, -15.83, 0.0], ["W", -14.19, -7.88, -4.74], ["W", -12.62, -6.31, -6.32], ["W", -14.22, -11.04, -1.58], ["W", -12.62, -9.47, -3.14], ["W", -11.06, -7.94, -4.8], ["W", -9.45, -6.34, -6.32], ["W", -12.62, -12.62, -0.01], ["W", -11.04, -11.06, -1.59], ["W", -9.46, -9.48, -3.22], ["W", -7.88, -7.88, -4.78], ["W", -6.29, -6.33, -6.31], ["W", -4.75, -4.73, -7.9], ["W", -12.5, -15.8, 3.11], ["W", -11.01, -14.21, 1.56], ["W", -9.47, -12.66, -0.02], ["W", -7.89, -11.06, -1.6], ["W", -6.31, -9.46, -3.18], ["W", -4.73, -7.89, -4.74], ["W", -3.17, -6.32, -6.33], ["W", -9.41, -15.81, 3.15], ["W", -7.87, -14.16, 1.55], ["W", -6.32, -12.61, -0.02], ["W", -4.74, -11.05, -1.6], ["W", -3.16, -9.47, -3.16], ["W", -1.59, -7.89, -4.74], ["W", -6.29, -15.76, 3.17], ["W", -4.75, -14.2, 1.58], ["W", -3.22, -12.62, 0.01], ["W", -1.62, -10.96, -1.64], ["W", -0.01, -9.46, -3.16], ["W", -1.61, -14.26, 1.69], ["W", 1.6, -14.24, 1.6], ["W", -15.78, -6.32, -3.17], ["W", -14.22, -7.89, -1.61], ["W", -12.64, -6.34, -3.14], ["W", -12.69, -9.46, 0.01], ["W", -11.13, -7.88, -1.71], ["W", -9.46, -6.29, -3.2], ["W", -7.83, -4.72, -4.76], ["W", -12.56, -12.6, 3.1], ["W", -11.05, -11.08, 1.56], ["W", -7.81, -7.88, -1.71], ["W", -6.31, -6.32, -3.16], ["W", -4.73, -4.75, -4.73], ["W", -10.93, -14.21, 4.72], ["W", -9.43, -12.61, 3.09], ["W", -7.87, -11.04, 1.57], ["W", -6.28, -9.47, -0.03], ["W", -4.71, -7.9, -1.59], ["W", -3.18, -6.32, -3.18], ["W", -1.6, -4.74, -4.8], ["W", -9.44, -15.83, 6.32], ["W", -7.87, -14.22, 4.7], ["W", -6.32, -12.62, 3.14], ["W", -4.75, -11.06, 1.55], ["W", -3.16, -9.49, -0.01], ["W", -1.59, -7.91, -1.59], ["W", -4.73, -14.2, 4.73], ["W", -3.17, -12.64, 3.15], ["W", -1.64, -11.06, 1.57], ["W", -0.03, -9.43, -0.04], ["W", -1.6, -14.22, 4.77], ["W", -0.02, -12.65, 3.22], ["W", 1.51, -11.01, 1.6], ["W", -14.19, -4.73, -1.6], ["W", -14.22, -7.89, 1.57], ["W", -12.68, -6.31, 0.0], ["W", -11.04, -4.77, -1.52], ["W", -12.61, -9.48, 3.14], ["W", -11.11, -7.89, 1.69], ["W", -7.89, -4.73, -1.59], ["W", -6.31, -3.17, -3.13], ["W", -11.06, -11.04, 4.72], ["W", -9.46, -9.5, 3.21], ["W", -7.8, -7.87, 1.71], ["W", -6.31, -6.3, -0.01], ["W", -4.77, -4.74, -1.57], ["W", -3.16, -3.15, -3.15], ["W", -11.05, -14.22, 7.89], ["W", -7.87, -11.04, 4.73], ["W", -6.33, -9.5, 3.15], ["W", -4.74, -7.9, 1.51], ["W", -3.23, -6.41, 0.02], ["W", -7.87, -14.21, 7.9], ["W", -6.31, -12.64, 6.3], ["W", -4.75, -11.09, 4.73], ["W", -3.22, -9.52, 3.11], ["W", -1.61, -7.91, 1.59], ["W", 0.12, -6.44, 0.03], ["W", -3.16, -12.62, 6.29], ["W", -1.62, -11.07, 4.74], ["W", 0.01, -12.58, 6.3], ["W", 1.6, -11.04, 4.75], ["W", -14.21, -4.73, 1.55], ["W", -12.56, -6.35, 3.14], ["W", -11.02, -4.74, 1.54], ["W", -9.47, -3.17, 0.0], ["W", -12.59, -9.46, 6.31], ["W", -11.0, -7.96, 4.78], ["W", -9.46, -6.29, 3.19], ["W", -7.88, -4.74, 1.6], ["W", -6.35, -3.17, 0.0], ["W", -11.02, -11.04, 7.9], ["W", -9.44, -9.45, 6.32], ["W", -7.88, -7.88, 4.77], ["W", -6.32, -6.3, 3.14], ["W", -4.75, -4.73, 1.59], ["W", -3.25, -3.06, 0.03], ["W", -1.6, -1.49, -1.55], ["W", -9.43, -12.6, 9.49], ["W", -7.86, -11.0, 7.89], ["W", -6.32, -9.48, 6.32], ["W", -3.18, -6.33, 3.19], ["W", -0.01, -2.97, 0.02], ["W", -1.48, -7.87, 4.76], ["W", 0.03, -6.24, 3.12], ["W", -12.63, -3.13, 3.13], ["W", -12.56, -6.28, 6.33], ["W", -9.45, -3.12, 3.12], ["W", -7.89, -1.59, 1.57], ["W", -7.87, -4.72, 4.74], ["W", -6.33, -3.16, 3.14], ["W", -4.75, -1.6, 1.57], ["W", -14.17, -20.45, -1.58]]}, "run_times": ["relaxations with the learned potential PET-MAD, and not DFT, 4 runs (200 atoms): 24 to 52 s each on 4 vCPUs (AMD EPYC, Intel Xeon).", "PBEsol relaxation, in VASP, 7 runs (200 atoms): 775 to 7,025 s each on 32 vCPUs (AMD EPYC, Intel Xeon).", "r²SCAN single point with optical matrix elements, in VASP, 6 runs (200 atoms): 2,029 to 3,988 s each on 32 vCPUs (AMD EPYC, Intel Xeon).", "PBEsol single point with optical matrix elements, in VASP, 6 runs (200 atoms): 1,462 to 3,282 s each on 32 vCPUs (AMD EPYC, Intel Xeon).", "LDA single point with optical matrix elements, in VASP, 6 runs (200 atoms): 1,051 to 3,153 s each on 32 vCPUs (AMD EPYC, Intel Xeon)."]}